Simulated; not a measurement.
{"formula": "La5SnBi4", "space_group": "I4/m", "property": "Mössbauer parameters", "of": {"nucleus": "119Sn"}, "method": {"name": "r²SCAN+rVV10", "program": "dft", "known_error": "In our tests its isomer shifts missed 27 measured ones by 0.12 mm/s on average, and its splittings were typically a quarter off, and too large for tin(II)."}, "notes": ["The parameters are for atoms at rest. Velocities are for the γ ray of 23.87 keV. The splitting has the sign of eQVzz, for the excited level's tabulated quadrupole moment Q of −132 mb (Stone, IAEA, INDC(NDS)-0833, 2021).", "The isomer shift is against CaSnO₃ or SnO₂, from the density at the nucleus by a straight line that is fitted to the measured shifts of 27 sites. How well it ranks similar crystals hasn't been tested.", "Spin–orbit coupling is left out, which can move the gradients at and beside Sn and Bi. In our tests it moved some heavy elements' by next to nothing, and Bi's in Bi₂Se₃ by over half."], "structure": {"cell": {"a": 10.458, "c": 6.6}, "sites": [["La", "2a", 0, 0, 0], ["La", "8h", 0.201, 0.3997, 0], ["Sn", "2b", 0, 0, 0.5], ["Bi", "8h", 0.0988, 0.6996, 0]], "relaxed_in": "r²SCAN+rVV10", "starting_structure": "a calculated one from the Alexandria database"}, "values": {"sites": {"Sn": {"isomer_shift_mm_per_s": 2.08, "quadrupole_splitting_mm_per_s": -0.36, "Vzz_1e21_V_per_m2": 4.38, "asymmetry": 0, "Vzz_axis": "along c (towards a neighbouring La)"}}}, "ground_state": {"method": "r²SCAN+rVV10", "program": "dft", "energy_above_hull_meV_per_atom": 59, "magnetic_order": "none"}, "notes_on_the_results": {"notes": ["By Löwdin's projections, Sn's valence shell holds 1.46 s and 3.12 p electrons, of which the p orbital along the axis of Vzz holds 1.00 electrons, and the two across it 1.06 each on average. These counts move charge from anions to cations, so they compare only between sites with like neighbours, and to about 0.03 electron. In our tests an imbalance of under 0.2 electron followed the gradient poorly. In a few test crystals an s electron was worth about +3.6 mm/s of shift, and a p electron −0.4."]}, "run_times": {"this_property": ["r²SCAN+rVV10 single point with electric field gradients, 2 runs (10 atoms): 32 s (648 k-points) and 49 s (1,215 k-points) on 16 vCPUs (Intel Xeon).", "r²SCAN+rVV10 single point (10 atoms, 256 k-points): 27 s on 16 vCPUs (Intel Xeon).", "Together these used 29 vCPU-minutes."]}}